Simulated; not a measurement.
{"formula": "RbK3Sb2O5", "space_group": "Cm", "property": "electric field gradients and quadrupole couplings", "method": {"name": "r²SCAN", "program": "dft", "known_error": "In our tests on 74 crystals, 83 quadrupole couplings of various elements lay typically 10% from the measured ones, and within 25% four times in five, though small ones can be far off."}, "notes": ["The gradients are for atoms at rest. Vzz is the tensor's principal value of largest size. A coupling is the size of eQVzz/h, for the isotope's tabulated quadrupole moment Q (Stone, IAEA, INDC(NDS)-0833, 2021). A site's number counts its element's sites in the structure's order.", "Spin–orbit coupling is left out, which can move the gradients at and beside Sb. In our tests it moved some heavy elements' by next to nothing, and Bi's in Bi₂Se₃ by over half.", "The remaining notes are on the crystal's structure and ground state.", "The gap in r²SCAN is typically 20 to 30% too narrow, by our tests."], "caution": "Some of these results are doubtful; see the notes after them.", "values": {"sites": {"Rb": {"Vzz_1e21_V_per_m2": 6.67, "asymmetry": 0.48, "isotope": "87Rb", "quadrupole_coupling_size_MHz": 21.5, "highest_NQR_line_MHz": 11.2}, "K1": {"Vzz_1e21_V_per_m2": 6.04, "asymmetry": 0.1, "isotope": "39K", "quadrupole_coupling_size_MHz": 8.81, "highest_NQR_line_MHz": 4.41}, "K2": {"Vzz_1e21_V_per_m2": -0.89, "asymmetry": 0.11, "isotope": "39K", "quadrupole_coupling_size_MHz": 1.3, "highest_NQR_line_MHz": 0.652}, "K3": {"Vzz_1e21_V_per_m2": -0.7, "asymmetry": 0.84, "isotope": "39K", "quadrupole_coupling_size_MHz": 1.03, "highest_NQR_line_MHz": 0.571}, "Sb1": {"Vzz_1e21_V_per_m2": -33.2, "asymmetry": 0.75, "Vzz_axis": "at 54° to its shortest bond (to O)", "isotope": "121Sb", "quadrupole_coupling_size_MHz": 435, "highest_NQR_line_MHz": 120}, "Sb2": {"Vzz_1e21_V_per_m2": -33.6, "asymmetry": 0.78, "Vzz_axis": "at 55° to its shortest bond (to O)", "isotope": "121Sb", "quadrupole_coupling_size_MHz": 442, "highest_NQR_line_MHz": 121}, "O1": {"Vzz_1e21_V_per_m2": 9.69, "asymmetry": 0.27, "isotope": "17O", "quadrupole_coupling_size_MHz": 6.0, "highest_NQR_line_MHz": 1.78}, "O2": {"Vzz_1e21_V_per_m2": 7.43, "asymmetry": 0.19, "isotope": "17O", "quadrupole_coupling_size_MHz": 4.6, "highest_NQR_line_MHz": 1.37}, "O3": {"Vzz_1e21_V_per_m2": 7.78, "asymmetry": 0.28, "isotope": "17O", "quadrupole_coupling_size_MHz": 4.82, "highest_NQR_line_MHz": 1.42}}}, "structure": {"cell": {"a": 9.71, "b": 6.525, "c": 7.675, "beta": 98.29}, "sites": [["Rb", "2a", 0, 0, 0], ["K", "2a", 0.0019, 0, 0.507], ["K", "2a", 0.332, 0, 0.3662], ["K", "2a", 0.6592, 0, 0.6406], ["Sb", "2a", 0.3566, 0, 0.8385], ["Sb", "2a", 0.6646, 0, 0.1924], ["O", "2a", 0.5575, 0, 0.9494], ["O", "4b", 0.0794, 0.2756, 0.2961], ["O", "4b", 0.3739, 0.2245, 0.6832]], "relaxed_in": "r²SCAN", "starting_structure": "a calculated one from the Open Quantum Materials Database"}, "ground_state": {"method": "r²SCAN", "program": "dft", "energy_above_hull_meV_per_atom": 16, "magnetic_order": "none"}, "notes_on_the_results": {"notes": ["By Löwdin's projections, Sb1's p orbital along the axis of Vzz holds 0.99 electrons, and the two across it 0.62 each on average; Sb2's p orbital along the axis of Vzz holds 1.00 electrons, and the two across it 0.61 each on average. These counts move charge from anions to cations, so they compare only between sites with like neighbours, and to about 0.03 electron. In our tests such counts followed large changes of a gradient, but not always those of about 10%.", "Where the asymmetry is near 1, Vzz's sign and axis say little."]}, "run_times": {"this_property": ["r²SCAN single point with electric field gradients (11 atoms, 180 k-points): 33 s on 4 vCPUs (Intel Xeon).", "r²SCAN single point (11 atoms, 180 k-points): 50 s on 4 vCPUs (Intel Xeon).", "Together these used 5.5 vCPU-minutes."]}}